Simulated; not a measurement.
{"formula": "RbMnICl2", "space_group": "P2_1/m", "property": "band gap", "method": {"name": "HSE06, without phonons or spin–orbit coupling, but for the values that name the coupling", "program": "dft"}, "notes": ["Whether the gap is direct is judged in the zone of the magnetic cell, which is twice as large as the crystal's primitive cell and folds its bands.", "Excitations within a partly filled d shell can absorb light far below this gap.", "That is with the moments along c, and is only an estimate, since a magnet's band edges may be other states in the two methods.", "The remaining notes are on the crystal's structure and ground state.", "r²SCAN+U+rVV10 can choose the wrong magnetic order, or give one to a crystal that really has none."], "caution": "The crystal's structure or ground state is in some doubt; see the notes after the results.", "values": {"band_gap_eV": 5.14, "gap_type": "direct", "least_direct_gap_eV": 5.14, "band_gap_with_spin_orbit_eV": 4.93, "sizes_of_the_largest_moments_within_atomic_spheres_μB": {"Mn": 4.33}}, "structure": {"cell": {"a": 8.569, "b": 5.311, "c": 7.451, "beta": 93.36}, "sites": [["Rb", "2e", 0.1645, 0.25, 0.2742], ["Mn", "2e", 0.4489, 0.25, 0.813], ["I", "2e", 0.131, 0.25, 0.7684], ["Cl", "2e", 0.5321, 0.25, 0.1337], ["Cl", "2e", 0.6443, 0.25, 0.6094]], "relaxed_in": "r²SCAN+U+rVV10 (U = 1.7 eV on Mn)", "starting_structure": "a calculated one from the Alexandria database"}, "ground_state": {"method": "r²SCAN+U+rVV10", "program": "dft", "energy_above_hull_meV_per_atom": 64, "band_gap_eV": 4.46, "band_gap_with_spin_orbit_eV": 4.25, "magnetic_order": "antiferromagnetic"}, "notes_on_the_results": {"notes": ["The gap with spin–orbit coupling is HSE06's, less the 0.21 eV that the coupling takes from the gap in r²SCAN+U+rVV10 on this structure.", "The remaining notes are on the crystal's structure and ground state.", "The crystal's relaxation moved far from the starting structure."], "on_the_method": {"known_error": "We have no test on such salts of divalent manganese, and in our tests on ten ionic halides without moments, to which it gave 4 to 6 eV, HSE06 was 1.1 to 2.6 eV narrower than the measured band gap."}}, "run_times": {"this_property": ["HSE06 single point with band energies (20 atoms, 2×2×2 k-mesh, bands at 1 k-point, spin-polarised): 30 s on 32 vCPUs (Intel Xeon)."]}}